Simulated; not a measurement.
{"series": "Permittivity and gap: rutile TiO₂ with 2 Ga for Ti and 1 O vacancy in 8 formula units, in the lowest arrangement found, as a (101) film clamped to the lattice of an electrode", "what_changes": "the electrode", "about": "These values are gathered from the members' own records, and the series may have further members that aren't given here. A pair of members is compared in the methods that have both. The methods disagree on it if two put it in opposite orders, each by more than any stated margin, and it's otherwise too close to tell if one is within that margin. Signs are counted likewise. A percentage is null where the mean size is within the margin. Agreement between methods doesn't show that they're right.", "quantities": [{"quantity": "1000 over the static permittivity normal to the film", "methods_and_checks": ["DFT in VASP at 0 K, in small ordered cells, from structures that the learned potential PET-MAD proposed. Each functional has its own relaxations. A ferroelectric cell's permittivity is that of one frozen domain. So a dopant or strain that makes it more polar can lower it here, and yet raise it at room temperature, by bringing the Curie point nearer. No such permittivity has a check against measurements. Of the checks against measurements that bear on such cells, r²SCAN+rVV10 passed 1 and missed 4, as the members' records say. It missed the check of changes with doping and alloying. A doped cell is one arrangement in one shape of cell, either of which can decide the sign of a change. Undoped rutile TiO₂ is much too soft here. Its permittivity in r²SCAN+rVV10 is about 270 along a and 440 along c, against a measured 90 and 167 at room temperature, and 115 and 251 at 4 K (Samara and Peercy). So it probably turns polar too readily with strain or dopants. In PBEsol even the stress-free crystal distorts, by its vibration at (½, ½, ¼), which the real one doesn't."], "members": [{"member": "IrO₂", "note": "As the cell repeats, its added Ga atoms form endless rows of sites under 4.7 Å apart. By formal charges, its ions' shifts give a polarisation in µC/cm² of 11.1 in r²SCAN+rVV10, 11.9 in PBEsol and 11.4 in the LDA. Since the film keeps the shear of its dopants' order, lengths in its plane differ by up to 1.3% in r²SCAN+rVV10 from those of an unsheared film on that electrode, whose permittivity could differ by tens of percent. Its own record lists a doubt.", "r²SCAN+rVV10": 13.4, "PBEsol": 11.8, "LDA": 13.1}, {"member": "MoO₂", "note": "As the cell repeats, its added Ga atoms form endless rows of sites under 4.7 Å apart. By formal charges, its ions' shifts give a polarisation in µC/cm² of 13.7 in r²SCAN+rVV10, 14 in PBEsol and 13.8 in the LDA. Since the film keeps the shear of its dopants' order, lengths in its plane differ by up to 1.4% in r²SCAN+rVV10 from those of an unsheared film on that electrode, whose permittivity could differ by tens of percent. Its own record lists a doubt.", "r²SCAN+rVV10": 20.6, "PBEsol": 20.2, "LDA": 19.4}, {"member": "RuO₂", "note": "As the cell repeats, its added Ga atoms form endless rows of sites under 4.7 Å apart. By formal charges, its ions' shifts give a polarisation in µC/cm² of 10.8 in r²SCAN+rVV10, 11.5 in PBEsol and 10.9 in the LDA. Since the film keeps the shear of its dopants' order, lengths in its plane differ by up to 1.3% in r²SCAN+rVV10 from those of an unsheared film on that electrode, whose permittivity could differ by tens of percent. Its own record lists a doubt.", "r²SCAN+rVV10": 13.4, "PBEsol": 11.9, "LDA": 13.3}, {"member": "SnO₂", "note": "As the cell repeats, its added Ga atoms form endless rows of sites under 4.7 Å apart. By formal charges, its ions' shifts give a polarisation in µC/cm² of 20.7 in r²SCAN+rVV10, 24.9 in PBEsol and 21.9 in the LDA. Since the film keeps the shear of its dopants' order, lengths in its plane differ by up to 1.3% in r²SCAN+rVV10 from those of an unsheared film on that electrode, whose permittivity could differ by tens of percent. Its own record lists a doubt.", "PBEsol": 18.5, "LDA": 17.2}]}, {"quantity": "1000 over the mean static permittivity", "methods_and_checks": ["DFT in VASP at 0 K, in small ordered cells, from structures that the learned potential PET-MAD proposed. Each functional has its own relaxations. A ferroelectric cell's permittivity is that of one frozen domain. So a dopant or strain that makes it more polar can lower it here, and yet raise it at room temperature, by bringing the Curie point nearer. No such permittivity has a check against measurements. Of the checks against measurements that bear on such cells, r²SCAN+rVV10 passed 1 and missed 4, as the members' records say. It missed the check of changes with doping and alloying. A doped cell is one arrangement in one shape of cell, either of which can decide the sign of a change. Undoped rutile TiO₂ is much too soft here. Its permittivity in r²SCAN+rVV10 is about 270 along a and 440 along c, against a measured 90 and 167 at room temperature, and 115 and 251 at 4 K (Samara and Peercy). So it probably turns polar too readily with strain or dopants. In PBEsol even the stress-free crystal distorts, by its vibration at (½, ½, ¼), which the real one doesn't."], "members": [{"member": "IrO₂", "note": "As the cell repeats, its added Ga atoms form endless rows of sites under 4.7 Å apart. By formal charges, its ions' shifts give a polarisation in µC/cm² of 11.1 in r²SCAN+rVV10, 11.9 in PBEsol and 11.4 in the LDA. Since the film keeps the shear of its dopants' order, lengths in its plane differ by up to 1.3% in r²SCAN+rVV10 from those of an unsheared film on that electrode, whose permittivity could differ by tens of percent. Its own record lists a doubt.", "r²SCAN+rVV10": 13.0, "PBEsol": 12.0, "LDA": 12.4}, {"member": "MoO₂", "note": "As the cell repeats, its added Ga atoms form endless rows of sites under 4.7 Å apart. By formal charges, its ions' shifts give a polarisation in µC/cm² of 13.7 in r²SCAN+rVV10, 14 in PBEsol and 13.8 in the LDA. Since the film keeps the shear of its dopants' order, lengths in its plane differ by up to 1.4% in r²SCAN+rVV10 from those of an unsheared film on that electrode, whose permittivity could differ by tens of percent. Its own record lists a doubt.", "r²SCAN+rVV10": 13.1, "PBEsol": 14.2, "LDA": 11.8}, {"member": "RuO₂", "note": "As the cell repeats, its added Ga atoms form endless rows of sites under 4.7 Å apart. By formal charges, its ions' shifts give a polarisation in µC/cm² of 10.8 in r²SCAN+rVV10, 11.5 in PBEsol and 10.9 in the LDA. Since the film keeps the shear of its dopants' order, lengths in its plane differ by up to 1.3% in r²SCAN+rVV10 from those of an unsheared film on that electrode, whose permittivity could differ by tens of percent. Its own record lists a doubt.", "r²SCAN+rVV10": 13.3, "PBEsol": 12.4, "LDA": 13.0}, {"member": "SnO₂", "note": "As the cell repeats, its added Ga atoms form endless rows of sites under 4.7 Å apart. By formal charges, its ions' shifts give a polarisation in µC/cm² of 20.7 in r²SCAN+rVV10, 24.9 in PBEsol and 21.9 in the LDA. Since the film keeps the shear of its dopants' order, lengths in its plane differ by up to 1.3% in r²SCAN+rVV10 from those of an unsheared film on that electrode, whose permittivity could differ by tens of percent. Its own record lists a doubt.", "r²SCAN+rVV10": 12.9, "PBEsol": 16.8, "LDA": 13.9}], "agreement": {"margin": 0.4, "all methods": {"on_each_member's_sign": {"agree": 4, "disagree": 0}, "on_each_pair's_order": {"agree": 0, "disagree": 2, "too_close_to_tell": 4}}, "PBEsol against r²SCAN+rVV10": {"on_each_member's_sign": {"agree": 4, "disagree": 0}, "on_each_pair's_order": {"agree": 0, "disagree": 0, "too_close_to_tell": 6}, "mean_difference": 0.775, "mean_absolute_difference_as_percent_of_the_mean_size": 13.2, "mean_absolute_difference_in_changes_between_members_as_percent_of_their_mean_size": null}, "LDA against r²SCAN+rVV10": {"on_each_member's_sign": {"agree": 4, "disagree": 0}, "on_each_pair's_order": {"agree": 0, "disagree": 0, "too_close_to_tell": 6}, "mean_difference": -0.3, "mean_absolute_difference_as_percent_of_the_mean_size": 6.1, "mean_absolute_difference_in_changes_between_members_as_percent_of_their_mean_size": null}}}, {"quantity": "the permittivity between fields of ±1 MV/cm normal to the film", "methods_and_checks": ["DFT in VASP at 0 K, in small ordered cells, from structures that the learned potential PET-MAD proposed. Each functional has its own relaxations. Of the checks against measurements that bear on such cells, r²SCAN+rVV10 passed none and missed 1, as the members' records say. A doped cell is one arrangement in one shape of cell, either of which can decide the sign of a change."], "members": [{"member": "IrO₂", "note": "As the cell repeats, its added Ga atoms form endless rows of sites under 4.7 Å apart. Since the film keeps the shear of its dopants' order, lengths in its plane differ by up to 1.3% in r²SCAN+rVV10 from those of an unsheared film on that electrode, whose permittivity could differ by tens of percent. Its own record lists a doubt.", "r²SCAN+rVV10": 75.5, "PBEsol": 87.5, "LDA": 75.1}, {"member": "MoO₂", "note": "As the cell repeats, its added Ga atoms form endless rows of sites under 4.7 Å apart. Since the film keeps the shear of its dopants' order, lengths in its plane differ by up to 1.4% in r²SCAN+rVV10 from those of an unsheared film on that electrode, whose permittivity could differ by tens of percent. Its own record lists a doubt.", "r²SCAN+rVV10": 49.2, "PBEsol": 49.9, "LDA": 52.6}, {"member": "RuO₂", "note": "As the cell repeats, its added Ga atoms form endless rows of sites under 4.7 Å apart. Since the film keeps the shear of its dopants' order, lengths in its plane differ by up to 1.3% in r²SCAN+rVV10 from those of an unsheared film on that electrode, whose permittivity could differ by tens of percent. Its own record lists a doubt.", "r²SCAN+rVV10": 74.6, "PBEsol": 86.4, "LDA": 74.8}, {"member": "SnO₂", "note": "As the cell repeats, its added Ga atoms form endless rows of sites under 4.7 Å apart. Since the film keeps the shear of its dopants' order, lengths in its plane differ by up to 1.3% in r²SCAN+rVV10 from those of an unsheared film on that electrode, whose permittivity could differ by tens of percent. Its own record lists a doubt.", "PBEsol": 54.9, "LDA": 60.9}]}, {"quantity": "the gap, in eV", "methods_and_checks": ["DFT in VASP at 0 K, in small ordered cells, from structures that the learned potential PET-MAD proposed. Each functional has its own relaxations, but for the hybrids and any G₀W₀, which are on the r²SCAN+rVV10 structures. Of the checks against measurements that bear on such cells, HSE06 passed 1 and missed none, as the members' records say. A doped cell is one arrangement in one shape of cell, either of which can decide the sign of a change."], "members": [{"member": "IrO₂", "note": "As the cell repeats, its added Ga atoms form endless rows of sites under 4.7 Å apart. Since the film keeps the shear of its dopants' order, lengths in its plane differ by up to 1.3% in r²SCAN+rVV10 from those of an unsheared film on that electrode, whose permittivity could differ by tens of percent. Its own record lists a doubt.", "r²SCAN+rVV10": 2.47, "PBEsol": 2.08, "LDA": 2.05, "HSE06": 3.72, "dielectric-dependent hybrid": 3.55}, {"member": "MoO₂", "note": "As the cell repeats, its added Ga atoms form endless rows of sites under 4.7 Å apart. Since the film keeps the shear of its dopants' order, lengths in its plane differ by up to 1.4% in r²SCAN+rVV10 from those of an unsheared film on that electrode, whose permittivity could differ by tens of percent. Its own record lists a doubt.", "r²SCAN+rVV10": 2.6, "PBEsol": 2.22, "LDA": 2.16, "HSE06": 3.82, "dielectric-dependent hybrid": 3.76}, {"member": "RuO₂", "note": "As the cell repeats, its added Ga atoms form endless rows of sites under 4.7 Å apart. Since the film keeps the shear of its dopants' order, lengths in its plane differ by up to 1.3% in r²SCAN+rVV10 from those of an unsheared film on that electrode, whose permittivity could differ by tens of percent. Its own record lists a doubt.", "r²SCAN+rVV10": 2.47, "PBEsol": 2.07, "LDA": 2.05, "HSE06": 3.71, "dielectric-dependent hybrid": 3.54}, {"member": "SnO₂", "note": "As the cell repeats, its added Ga atoms form endless rows of sites under 4.7 Å apart. Since the film keeps the shear of its dopants' order, lengths in its plane differ by up to 1.3% in r²SCAN+rVV10 from those of an unsheared film on that electrode, whose permittivity could differ by tens of percent. Its own record lists a doubt.", "r²SCAN+rVV10": 2.59, "PBEsol": 2.27, "LDA": 2.17, "HSE06": 3.82, "dielectric-dependent hybrid": 3.77}], "agreement": {"margin": 0.02, "all methods": {"on_each_member's_sign": {"agree": 4, "disagree": 0}, "on_each_pair's_order": {"agree": 4, "disagree": 0, "too_close_to_tell": 2}}, "PBEsol against r²SCAN+rVV10": {"on_each_member's_sign": {"agree": 4, "disagree": 0}, "on_each_pair's_order": {"agree": 4, "disagree": 0, "too_close_to_tell": 2}, "mean_difference": -0.373, "mean_absolute_difference_as_percent_of_the_mean_size": 14.7, "mean_absolute_difference_in_changes_between_members_as_percent_of_their_mean_size": 49.0}, "LDA against r²SCAN+rVV10": {"on_each_member's_sign": {"agree": 4, "disagree": 0}, "on_each_pair's_order": {"agree": 4, "disagree": 0, "too_close_to_tell": 2}, "mean_difference": -0.425, "mean_absolute_difference_as_percent_of_the_mean_size": 16.8, "mean_absolute_difference_in_changes_between_members_as_percent_of_their_mean_size": 11.8}, "HSE06 against r²SCAN+rVV10": {"on_each_member's_sign": {"agree": 4, "disagree": 0}, "on_each_pair's_order": {"agree": 4, "disagree": 0, "too_close_to_tell": 2}, "mean_difference": 1.23, "mean_absolute_difference_as_percent_of_the_mean_size": 48.8, "mean_absolute_difference_in_changes_between_members_as_percent_of_their_mean_size": 19.6}, "dielectric-dependent hybrid against r²SCAN+rVV10": {"on_each_member's_sign": {"agree": 4, "disagree": 0}, "on_each_pair's_order": {"agree": 4, "disagree": 0, "too_close_to_tell": 2}, "mean_difference": 1.12, "mean_absolute_difference_as_percent_of_the_mean_size": 44.3, "mean_absolute_difference_in_changes_between_members_as_percent_of_their_mean_size": 80.4}}}]}